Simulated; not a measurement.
{"formula": "C10H8AgN3O2", "space_group": "P2/c", "property": "effective masses", "method": {"name": "r²SCAN+rVV10 without spin–orbit coupling or phonons, as the bare bands' conductivity masses, averaged over each edge's carriers at 300 K", "program": "The DFT code and BoltzTraP2 26.3.1"}, "notes": ["A carrier's mass is the harmonic mean over directions.", "The distance to the next band is the least at one k-point, among the states within 0.1 eV of the edge.", "Values are capped at 50 mₑ. A heavier mass is only rough, and the interpolation's noise can make it far too light.", "Coordinates of k are in the reciprocal axes of the conventional cell.", "The remaining notes are on the crystal's structure and ground state.", "r²SCAN+rVV10 puts Cu's and Ag's filled d levels too high, so such a compound's gap is typically 0.6 to 1.1 eV too narrow, and can close."], "caution": "Some of these results are doubtful; see the notes after them.", "structure": {"cell": {"a": 7.337, "b": 5.896, "c": 11.47, "beta": 108.52}, "sites": [["Ag", "2e", 0, -0.0019, 0.25], ["C", "4g", 0.203, 0.1611, 0.5165], ["C", "4g", 0.3008, 0.2002, 0.9903], ["C", "4g", 0.3212, 0.1676, 0.6376], ["C", "4g", 0.4229, 0.2086, 0.1102], ["C", "4g", 0.4354, 0.0208, 0.1862], ["O", "4g", 0.1419, 0.4092, 0.2448], ["N", "2e", 0, 0.5224, 0.25], ["N", "4g", 0.1922, 0.0187, 0.9434], ["H", "4g", 0.1111, 0.3036, 0.4759], ["H", "4g", 0.2882, 0.3424, 0.9281], ["H", "4g", 0.3186, 0.3163, 0.6929], ["H", "4g", 0.5122, 0.3562, 0.1435]], "relaxed_in": "r²SCAN+rVV10", "starting_structure": "a measured one from the Crystallography Open Database"}, "values": {"electron_mass_mₑ": 3.7, "electron_masses_by_direction_mₑ": {"at 3° from c": 2.3, "along b": 3.9, "at 3° from the normal to the bc plane": 8.2}, "electron_density_of_states_mass_mₑ": 4.2, "effective_density_of_conduction_states_at_300_K_per_cm3": 2.2e+20, "conduction_bottom_at": "zone-boundary point k = (0.5, 0.5, 0)", "distance_to_the_next_conduction_band_eV": 0.05, "hole_mass_mₑ": 2.3, "hole_masses_by_direction_mₑ": {"along b": 0.82, "at 8° from c": 10, "at 8° from the normal to the bc plane": "over 50"}, "hole_density_of_states_mass_mₑ": 4.5, "effective_density_of_valence_states_at_300_K_per_cm3": 2.4e+20, "valence_top_at": "zone-boundary point k = (0.5, 0, 0)", "distance_to_the_next_valence_band_eV": 0.0}, "ground_state": {"method": "r²SCAN+rVV10", "program": "dft", "energy_above_hull_meV_per_atom": 364, "magnetic_order": "none"}, "notes_on_the_results": {"notes": ["Holes, whose edge lies at the zone-boundary point k = (0.5, 0, 0): 0.82 mₑ along b, 10.2 at 8° from c and 57 at 8° from the normal to the bc plane, with a harmonic mean of 2.25. Their density-of-states mass, with all bands and valleys, is 4.52 mₑ. At the edge's own wavevector, the next band lies 0.10 eV lower. Among the states within 0.1 eV of the edge, that vertical distance falls to zero.", "The gap of these bands, 1.04 eV, is well under HSE06's with spin–orbit coupling, 2.16, so their edges may be other states than the real ones, or have other shapes.", "The remaining notes are on the crystal's structure and ground state.", "Its volume ends 5% smaller than in the measured structure from which it began. The calculation leaves out thermal and zero-point expansion."], "on_the_method": {"known_error": "We have no test on bands as narrow as its electrons', whose masses depend strongly on the functional, and whose real carriers often hop as small polarons."}}, "run_times": {"this_property": ["r²SCAN+rVV10 single point with band energies, 6 runs (48 atoms, 24 k-points): from 11 s (bands at 39 k-points) to 46 s (bands at 320 k-points) on 16 vCPUs (AMD EPYC), summing to 3.2 min.", "BoltzTraP2, band interpolation and Boltzmann transport (48 atoms, 4 bands, 647 irreducible k-points): 16 s on 4 vCPUs (Intel Xeon).", "Together these used 53 vCPU-minutes."]}}